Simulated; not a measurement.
{"formula": "PdPt2F9", "space_group": "C2", "property": "electronic permittivity and Born charges", "method": {"name": "HSE06 perturbation theory, with the ions held, on the structure from r²SCAN, in its magnetic order", "program": "dft", "known_error": "In our tests of HSE06 on 15 magnetic insulators, beside four in which it gave no value or didn't finish, the electronic permittivity was typically 6% from the measured one, and no crystal's mean error was much over 10%, except in two compounds of Eu, whose values were 20 and 51% too high, but no tested crystal had a moment on a 4d or 5d metal."}, "notes": ["The indices and the reflectance, at normal incidence, hold well below the gap and above the vibrations, and the polarisability is by Clausius and Mossotti's relation. A single permittivity is a mean over directions, and the single index and the reflectance follow from the mean electronic permittivity. The principal indices are listed lowest first, and the birefringence is their spread.", "Tensors have x along a and y in the plane of a and b, and a Born tensor is that of the atom at its site's listed position, with a row for each direction of the field. An element's sites are numbered in the structure's order.", "The structure's stability wasn't tested in HSE06.", "The values leave out spin–orbit coupling.", "The remaining notes are on the crystal's structure and ground state.", "r²SCAN can choose the wrong magnetic order, or give one to a crystal that really has none."], "caution": "Some of these results are doubtful; see the notes after them.", "values": {"electronic_permittivity": 5.95, "refractive_index": 2.44, "principal_refractive_indices": [2.298, 2.424, 2.587], "birefringence": 0.29, "reflectance_below_the_gap": 0.175, "electronic_polarisability_Å3_per_formula_unit": 24.5, "electronic_permittivity_tensor": [[5.91, 0, -0.17], [0, 5.28, 0], [-0.17, 0, 6.66]], "born_charges_e": [{"site": "Pd", "mean": 0.38, "tensor": [[0.75, 0, 0.84], [0, 0.29, 0], [0.04, 0, 0.11]]}, {"site": "Pt", "mean": 3.38, "tensor": [[3.43, 1.31, 0.09], [-1.02, 3.29, -0.55], [0.04, -0.21, 3.42]]}, {"site": "F1", "mean": -1.82, "tensor": [[-2.86, 0, -1.98], [0, -0.28, 0], [-2.67, 0, -2.31]]}, {"site": "F2", "mean": 0.09, "tensor": [[-0.44, -0.55, -0.4], [0.03, 0.37, 0.54], [-0.07, 0.82, 0.34]]}, {"site": "F3", "mean": -0.35, "tensor": [[-0.59, 0.53, -0.21], [0.14, -0.3, 0.06], [0.15, 0.19, -0.15]]}, {"site": "F4", "mean": -1.83, "tensor": [[-1.19, -1.09, 1.09], [-1.07, -2.09, 1.62], [1.48, 2.11, -2.2]]}, {"site": "F5", "mean": -0.58, "tensor": [[-0.16, -0.12, 0.01], [0.06, -1.27, 0.63], [-0.27, 0.16, -0.31]]}]}, "structure": {"cell": {"a": 8.876, "b": 4.937, "c": 7.529, "beta": 92.91}, "sites": [["Pd", "2a", 0, 0, 0], ["Pt", "4c", 0.1709, 0.465, 0.6525], ["F", "2b", 0, 0.2999, 0.5], ["F", "4c", 0.0334, 0.6393, 0.8066], ["F", "4c", 0.1651, 0.1158, 0.2007], ["F", "4c", 0.1688, 0.7977, 0.4986], ["F", "4c", 0.1701, 0.1524, 0.8052]], "relaxed_in": "r²SCAN", "starting_structure": "a calculated one, made by putting other elements into a structure from the Materials Project or the Crystallography Open Database and relaxing it with the learned potential PET-OMat"}, "ground_state": {"method": "r²SCAN", "program": "dft", "energy_above_hull_meV_per_atom": 79, "magnetic_order": "antiferromagnetic", "kind_of_order_is_decided_in_this_method": false}, "notes_on_the_results": {"notes": ["Those differ slightly, which adds to the error of any difference between the runs, and can by itself fail a check.", "The field's first k-mesh was too coarse, so HSE06's response is from a finer one.", "Where the gap without exact exchange is narrow or closed, as it is here, HSE06's electronic permittivity can be far off.", "The remaining notes are on the crystal's structure and ground state.", "The crystal's relaxation began in space group P321 with 12 atoms in the primitive cell, and didn't keep that symmetry.", "The magnetic order is undecided, since the states that were compared may fill their orbitals differently.", "Against the structure on which the magnetic orders were first compared, the lowest one's relaxation strains the crystal by up to 4.7% and shifts atoms by up to 0.24 Å.", "Without a U, the gap in r²SCAN of a compound with moments on an open d shell can be several times too narrow."]}, "run_times": {"this_property": ["HSE06 single point (24 atoms, 24 k-points, spin-polarised): 56 s on 16 vCPUs (AMD EPYC).", "HSE06 DFPT permittivity and Born charges with their ground state (24 atoms, 24 k-points, spin-polarised): 82 min on 32 vCPUs (AMD EPYC).", "PBEsol+U single point, 4 runs (24 atoms, spin-polarised): from 11 s (16 k-points, light settings) to 32 s (36 k-points) on 4 vCPUs (AMD EPYC), summing to 80 s.", "PBEsol+U single point (24 atoms, 120 k-points, spin-polarised): 19 s on 16 vCPUs (AMD EPYC).", "PBEsol+U search for the lowest filling of the orbitals, 2 runs (24 atoms, 9 k-points, spin-polarised, light settings): 8 to 63 s each on 4 vCPUs (AMD EPYC).", "PBEsol+U single point with band energies, 2 runs (24 atoms, 120 k-points, spin-polarised): 23 s (bands at 14 k-points) and 56 s (bands at 113 k-points) on 16 vCPUs (AMD EPYC).", "HSE06 DFPT permittivity and Born charges with their ground state (24 atoms, 108 k-points, further k-points of its own for the field's response, spin-polarised): 61 min on 32 vCPUs (AMD EPYC).", "Together these used 77 vCPU-hours."]}}